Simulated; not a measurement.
{"formula": "LaHfNi2Al4", "space_group": "Amm2", "property": "electric field gradients and quadrupole couplings", "method": {"name": "r²SCAN", "program": "our DFT code", "known_error": "In our tests on 74 crystals, 83 quadrupole couplings of various elements lay typically 10% from the measured ones, and within 25% four times in five, though small ones can be far off."}, "notes": ["The gradients are for atoms at rest. Vzz is the tensor's principal value of largest size. A coupling is the size of eQVzz/h, for the isotope's tabulated quadrupole moment Q (Stone, IAEA, INDC(NDS)-0833, 2021). A site's number counts its element's sites in the structure's order.", "Spin–orbit coupling is left out, which can move the gradients at and beside Hf. In our tests it moved some heavy elements' by next to nothing, and Bi's in Bi₂Se₃ by over half."], "caution": "Some of these results are doubtful; see the notes after them.", "values": {"sites": {"La": {"Vzz_1e21_V_per_m2": 5.41, "asymmetry": 0.38, "isotope": "139La", "quadrupole_coupling_size_MHz": 26.9, "highest_NQR_line_MHz": 5.69}, "Hf": {"Vzz_1e21_V_per_m2": -21.8, "asymmetry": 0.37, "isotope": "177Hf", "quadrupole_coupling_size_MHz": 1776, "highest_NQR_line_MHz": 375}, "Ni1": {"Vzz_1e21_V_per_m2": -3.32, "asymmetry": 0.48, "isotope": "61Ni", "quadrupole_coupling_size_MHz": 13.0, "highest_NQR_line_MHz": 6.74}, "Ni2": {"Vzz_1e21_V_per_m2": 2.11, "asymmetry": 0.65, "isotope": "61Ni", "quadrupole_coupling_size_MHz": 8.25, "highest_NQR_line_MHz": 4.41}, "Al1": {"Vzz_1e21_V_per_m2": 1.57, "asymmetry": 0.04, "Vzz_axis": "at 69° to its shortest bond (to Ni)", "isotope": "27Al", "quadrupole_coupling_size_MHz": 5.57, "highest_NQR_line_MHz": 1.67}, "Al2": {"Vzz_1e21_V_per_m2": 2.28, "asymmetry": 0.14, "Vzz_axis": "along c", "isotope": "27Al", "quadrupole_coupling_size_MHz": 8.09, "highest_NQR_line_MHz": 2.42}}}, "structure": {"cell": {"a": 6.834, "b": 4.095, "c": 9.908}, "sites": [["La", "2a", 0, 0, 0], ["Hf", "2b", 0.5, 0, 0.1235], ["Ni", "2a", 0, 0, 0.2795], ["Ni", "2b", 0.5, 0, 0.8551], ["Al", "4c", 0.2132, 0, 0.7128], ["Al", "4c", 0.3129, 0, 0.405]], "relaxed_in": "r²SCAN", "starting_structure": "a calculated one from the Open Quantum Materials Database"}, "ground_state": {"method": "r²SCAN", "program": "our DFT code", "energy_above_hull_meV_per_atom": 112, "magnetic_order": "none"}, "notes_on_the_results": {"notes": ["By Löwdin's projections, Al1's p orbital along the axis of Vzz holds 0.72 electrons, and the two across it 0.81 each on average; Al2's p orbital along the axis of Vzz holds 0.75 electrons, and the two across it 0.82 each on average. These counts move charge from anions to cations, so they compare only between sites with like neighbours, and to about 0.03 electron. In our tests an imbalance of under 0.2 electron followed the gradient poorly.", "The gradient at Ni1 and Ni2 is less sure than the known error says. In our repeats of gradients over 0.3 × 10²¹ V/m² that passed our other checks, our DFT code's and VASP's sizes differed by over a quarter at 17 of 48 sites of Ni and 12 of 44 of Ir, against 4% of all others.", "At La, Hf, Ni1 and Ni2, a coarser mesh of k-points may change the gradient by up to a quarter, or by 0.04 × 10²¹ V/m² where it is small."]}, "run_times": {"this_property": ["Our DFT code, r²SCAN single point with electric field gradients, 2 runs (8 atoms): 39 s (1,344 k-points) and 42 s (2,880 k-points) on 16 vCPUs (Intel Xeon).", "Our DFT code, r²SCAN single point (8 atoms, 600 k-points): 66 s on 4 vCPUs (Intel Xeon).", "Together these used 26 vCPU-minutes."]}}